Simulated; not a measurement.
{"formula": "Ba8In8O19", "space_group": "Cm", "property": "elastic stiffness", "method": {"name": "r²SCAN, from the stresses under strains of about 1% with the atoms relaxed, at 0 K", "program": "dft", "known_error": "In our tests of r²SCAN on semiconductors and insulators without moments, the bulk modulus was typically 6% from the measured one (167 crystals), and the shear modulus 4%, mostly too high (57)."}, "notes": ["The constants are the independent ones, in Voigt's notation, with x along a and y in the plane of a and b.", "The first three moduli are a polycrystal's, as Hill's means of Reuss's and Voigt's bounds, and they give the sound speeds and the Debye temperature. The hydrostatic bulk modulus is a single crystal's, in the limit of zero pressure. The minimum conductivity is Cahill's estimate of what vibrations alone would carry in the same solid fully disordered, at high temperature, and isn't the crystal's.", "An elastically stable crystal can still have unstable vibrations.", "The remaining notes are on the crystal's structure and ground state.", "The gap of an oxide of Zn, Cd, In or tetravalent Sn in r²SCAN is often half the real one."], "structure": {"cell": {"a": 8.632, "b": 16.593, "c": 8.498, "beta": 91.66}, "sites": [["Ba", "4b", 0, 0.1372, 0], ["Ba", "4b", -0.0008, 0.36, 0.5024], ["Ba", "4b", 0.0183, 0.3614, 0.9884], ["Ba", "4b", 0.0235, 0.1454, 0.4871], ["In", "2a", 0.2398, 0, 0.7801], ["In", "2a", 0.3007, 0, 0.2261], ["In", "2a", 0.7503, 0, 0.3308], ["In", "2a", 0.8013, 0, 0.6852], ["In", "4b", 0.2585, 0.2526, 0.2419], ["In", "4b", 0.2576, 0.2527, 0.7441], ["O", "2a", 0.0053, 0, 0.8278], ["O", "2a", 0.365, 0, 0.9926], ["O", "2a", 0.5077, 0, 0.3554], ["O", "4b", 0.0074, 0.2412, 0.7469], ["O", "4b", 0.008, 0.2595, 0.2471], ["O", "4b", 0.2162, 0.1133, 0.2605], ["O", "4b", 0.2198, 0.3883, 0.7602], ["O", "4b", 0.2604, 0.2583, 0.4926], ["O", "4b", 0.2619, 0.243, 0.9933], ["O", "4b", 0.275, 0.1144, 0.702], ["O", "4b", 0.2832, 0.39, 0.2181]], "relaxed_in": "r²SCAN", "starting_structure": "a calculated one from the Materials Project"}, "values": {"bulk_modulus_GPa": 96.2, "shear_modulus_GPa": 41.6, "young_modulus_GPa": 109, "poisson_ratio": 0.31, "elastically_stable": true, "elastic_constants_GPa": {"C11": 147, "C12": 77.7, "C13": 68.4, "C22": 131, "C23": 70.4, "C33": 156, "C44": 42.4, "C55": 51.6, "C66": 46.1, "C15": 3.3, "C25": -8.0, "C35": 2.5, "C46": -1.8}, "density_g_per_cm3": 6.34, "hydrostatic_bulk_modulus_GPa": 96.1, "bulk_modulus_bounds_GPa": [96.1, 96.4], "shear_modulus_bounds_GPa": [40.7, 42.6], "universal_anisotropy_index": 0.23, "bulk_over_shear_modulus": 2.31, "young_moduli_along_x_y_z_GPa": [94.2, 79.0, 111], "linear_compressibilities_along_x_y_z_per_TPa": [3.18, 4.03, 3.19], "longitudinal_sound_speed_km_per_s": 4.89, "transverse_sound_speed_km_per_s": 2.56, "mean_sound_speed_km_per_s": 2.87, "debye_temperature_K": 329, "minimum_lattice_thermal_conductivity_W_per_m_K": 0.83}, "ground_state": {"method": "r²SCAN", "program": "dft", "energy_above_hull_meV_per_atom": 15, "magnetic_order": "none"}, "run_times": {"this_property": ["r²SCAN relaxation in a fixed cell for the elastic constants, 9 runs (35 atoms, 32 k-points): from 3.1 min (6 steps) to 8.6 min (4 steps) on 4 vCPUs, summing to 46 min."]}}